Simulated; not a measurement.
{"formula": "CuCr(PO4)2", "space_group": "P2_1/m", "property": "electric field gradients and quadrupole couplings", "method": {"name": "r²SCAN+U (U = 3 eV on Cu and 1 eV on Cr)", "program": "dft", "known_error": "In our tests on 74 crystals, none a known magnet or with a U, 83 quadrupole couplings lay typically 10% from the measured ones, but small ones can be far off, and in four salts with nearly degenerate d orbitals Fe's Mössbauer splittings were mostly 1.6 to 3 times too large."}, "notes": ["The gradients are for atoms at rest. Vzz is the tensor's principal value of largest size. A coupling is the size of eQVzz/h, for the isotope's tabulated quadrupole moment Q (Stone, IAEA, INDC(NDS)-0833, 2021). A site's number counts its element's sites in the structure's order.", "The gradients are those of the magnetic state, whose order, uneven filling of the orbitals or slight distortion can give a site a gradient or an asymmetry that the structure's symmetry forbids. Where it makes a site's atoms differ, the largest is given. An NQR line leaves out the hyperfine field of that order, which would split it.", "The remaining notes are on the crystal's structure and ground state.", "In our tests on ten oxides and oxychlorides of divalent Cu, the gap in r²SCAN with a U missed measured ones by 0.4 eV on average, and was from 1.0 too narrow to 0.4 too wide.", "r²SCAN+U can choose the wrong magnetic order, or give one to a crystal that really has none."], "caution": "Some of these results are doubtful; see the notes after them.", "values": {"sites": {"Cu": {"Vzz_1e21_V_per_m2": 18.5, "asymmetry": 0.41, "Vzz_axis": "towards a neighbouring O", "isotope": "63Cu", "quadrupole_coupling_size_MHz": 98.6, "highest_NQR_line_MHz": 50.6}, "Cr": {"Vzz_1e21_V_per_m2": -10.3, "asymmetry": 0.96, "isotope": "53Cr", "quadrupole_coupling_size_MHz": 37.4, "highest_NQR_line_MHz": 21.4}, "P1": {"Vzz_1e21_V_per_m2": -2.71, "asymmetry": 0.31}, "P2": {"Vzz_1e21_V_per_m2": 2.99, "asymmetry": 0.82}, "O1": {"Vzz_1e21_V_per_m2": 10.5, "asymmetry": 0.16, "isotope": "17O", "quadrupole_coupling_size_MHz": 6.47, "highest_NQR_line_MHz": 1.93}, "O2": {"Vzz_1e21_V_per_m2": 8.64, "asymmetry": 0.82, "isotope": "17O", "quadrupole_coupling_size_MHz": 5.35, "highest_NQR_line_MHz": 1.46}, "O3": {"Vzz_1e21_V_per_m2": 9.87, "asymmetry": 0.43, "isotope": "17O", "quadrupole_coupling_size_MHz": 6.11, "highest_NQR_line_MHz": 1.77}, "O4": {"Vzz_1e21_V_per_m2": 9.93, "asymmetry": 0.18, "isotope": "17O", "quadrupole_coupling_size_MHz": 6.15, "highest_NQR_line_MHz": 1.83}, "O5": {"Vzz_1e21_V_per_m2": -10.1, "asymmetry": 0.35, "isotope": "17O", "quadrupole_coupling_size_MHz": 6.25, "highest_NQR_line_MHz": 1.83}, "O6": {"Vzz_1e21_V_per_m2": 9.0, "asymmetry": 0.63, "isotope": "17O", "quadrupole_coupling_size_MHz": 5.57, "highest_NQR_line_MHz": 1.57}}}, "structure": {"cell": {"a": 4.742, "b": 5.759, "c": 9.742, "beta": 92.59}, "sites": [["Cu", "2e", 0.0928, 0.25, 0.2159], ["Cr", "2e", 0.4422, 0.25, 0.7201], ["P", "2e", 0.5912, 0.25, 0.4114], ["P", "2e", 0.8884, 0.25, 0.904], ["O", "2e", 0.1964, 0.25, 0.8707], ["O", "2e", 0.2741, 0.25, 0.3903], ["O", "2e", 0.6802, 0.25, 0.5629], ["O", "2e", 0.8533, 0.25, 0.0565], ["O", "4f", 0.2851, 0.5513, 0.1711], ["O", "4f", 0.2768, 0.5337, 0.6619]], "relaxed_in": "r²SCAN+U (U = 3 eV on Cu and 1 eV on Cr)", "starting_structure": "a calculated one from the Alexandria database"}, "ground_state": {"method": "r²SCAN+U", "program": "dft", "energy_above_hull_meV_per_atom": 64, "magnetic_order": "antiferromagnetic"}, "notes_on_the_results": {"notes": ["By Löwdin's projections, Cu's d orbitals hold 9.20 electrons, and dxy + dx²−y² − (dxz + dyz)/2 − dz² is +0.70, with z along the axis of Vzz. These counts move charge from anions to cations, so they compare only between sites with like neighbours, and to about 0.03 electron. A positive imbalance makes Vzz more positive, but uneven p orbitals, which aren't counted, often outweigh it.", "Where the asymmetry is near 1, Vzz's sign and axis say little.", "The remaining notes are on the crystal's structure and ground state.", "The electrons with a U may settle in several states, and this is the lowest that a search found in this cell."]}, "run_times": {"this_property": ["r²SCAN+U single point with electric field gradients (48 atoms, 72 k-points, spin-polarised): 50 s on 16 vCPUs (AMD EPYC).", "r²SCAN+U single point (48 atoms, 72 k-points, spin-polarised): 66 s on 16 vCPUs (AMD EPYC).", "Together these used 31 vCPU-minutes."]}}